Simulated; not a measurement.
{"step": "AlH(CH3)2* → AlH(CH3)* + CH3*", "covered_by": "Cl*, 8 in the cell, or 7.8 a nm²", "face": "IrAl(110)", "about": "Part of a network of reactions for the thermal atomic layer deposition of IrAl on itself. The slab was cut from the crystal at rev-vdW-DF2's lattice (a = 3.006 Å), and is 6.5 Å thick, with its lowest 50% of atoms held and Al and Ir outermost. In rev-vdW-DF2 it had the lowest surface energy, by only 1 to 3%, of 8 endings of 5 low-index faces that aren't polar, each in its smallest cell, at chemical potentials midway between those of the film's equilibria with its two neighbouring solids. In rev-vdW-DF2's tests of this slab with Cl, CO and an adatom, a finer k-mesh than the energies' moved an energy of adsorption by up to 0.04 eV (2.2%), a wider cell (where the site was the same) by 0.02 eV (1.0%), and more held layers by 0.08 eV (4.1%), where the percentages are of those energies' mean size.", "method": "Plane-wave PAW DFT in our DFT code. rev-vdW-DF2 made the structures and vibrations, from starts that learned potentials proposed, and r²SCAN+rVV10, optB88-vdW and RPBE are single points on those structures. optB88-vdW is close kin to rev-vdW-DF2, so their agreement shows little. RPBE has no dispersion, so it binds large fragments too weakly, to the slab and to each other. A star marks what is adsorbed. Energies are electronic, with no zero-point energy unless they say so. PET-MAD ran with D3 dispersion. The slab is Al32Ir32, with its lowest 32 atoms held, in a cell of 1.02 nm² by 25 Å, with a dipole correction. Its k-mesh is 2×2 shifted for structures and 3×3 for energies, which are extrapolated from a Gaussian smearing of 0.2 eV. Each energy had a search for lower electronic states. rev-vdW-DF2's also tested for a magnet, and the other methods have spin only where it found one. In a bond or a structure the slab's atoms are marked (s) and the layer's (l), and z is from the slab's highest atom under the layer alone. Atoms count as bonded within 1.22 times the sum of their covalent radii plus 0.1 Å, and hollows of different stacking aren't told apart. Wavenumbers are with the slab held still, so by the reduced mass the stretch of a bond to one of its atoms is too low, by up to about half where that atom is much the lighter. The layer is held still too, so the stretch of a heavy atom's bond to one of its light atoms can be several times too low. The layer's copies are spectators, and whatever the equation names is added to them. Every structure has that same count, which stay whole on the slab but are arranged anew, and its energy is taken against the layer alone, as its own search arranged it, which needn't be the lowest way. What is added can squeeze the spectators into the rest of a small cell, which can cost more than on a wide face at this coverage. Only a metal atom that is added, bare or in a complex, may bond to spectators, and not if one of its ligands is their like. Any other bond to one counts as another species, and so as another step. Whether such a layer would form, or last at a process's temperature, isn't tested here. Each reactant and product is at its lowest found, in a cell of its own with the whole layer. But AlH(CH3)2* was sought by landing the free molecule, so a lower form may lie behind a barrier. A path may pass through such a form, and the values still count from the given one.", "the_layer_alone_in_rev-vdW-DF2": {"copies_by_their_bonds": {"Cl to 2 Al and 1 Ir": 8}}, "search": "The learned potential PET-MAD began 18 scans and 40 guesses with the bonds half made, tried tops in 80 further arrangements of the spectators, and refined the lowest. A further search put DFT's top on the clean face among the spectators. DFT tried only the lowest few paths, and a lower one may exist. Moves between sites, of the spectators too, are taken to be faster than the step.", "known_errors": ["Against 15 barriers of small molecules on Ru, Rh, Ir and NiAl, derived from measurements (three are those of functionals that match molecular beams, one of them RPBE), the mean absolute error was 0.41 eV (46% of the mean size) in rev-vdW-DF2, 0.50 (55%) in r²SCAN+rVV10, 0.35 (39%) in optB88-vdW and 0.16 (18%) in RPBE. On average rev-vdW-DF2 put the 7 from the gas 0.56 eV (77%) too low, the 5 splittings on the surface 0.29 eV (31%) too low and the 3 recombinations 0.28 eV (22%) too high. In rev-vdW-DF2, 29 differences between them of over 0.2 eV (0.87 on average) were 58% off, and 86% had the right sign. So rev-vdW-DF2 missed our pass mark (0.2 eV and 25%, with differences under 50% off and 85% right in sign). RPBE met it. Trends between faces are barely tested. No measured case had a halogen, a precursor or a large ligand, or was on Mo or a silicide.", "In all 26 whole reactions that were checked against tabulated enthalpies (of metal halides, carbonyls and RuO₄), all four methods put the way from the gaseous precursor to the film too far uphill, by a mean 1.6 to 1.9 eV a molecule (47% to 57% of the mean size). Their spread doesn't show this error, and how it's shared among the steps is unknown.", "That check is of clean faces. Among spectators only two values were checked, water's binding among O on Ru and CO's barrier to burning among O on Rh (with 0.44 of a layer, against the measured 0.5), and the mean absolute error was 0.18 eV (20% of the mean size) in rev-vdW-DF2, 0.33 (37%) in r²SCAN+rVV10, 0.18 (21%) in optB88-vdW and 0.27 (30%) in RPBE. These are too few for a pass.", "A lower arrangement may exist. A fragment that is no step's reactant has seldom had such a start.", "Of 161 random states and tops on covered faces, a search twice as long from another seed found one lower by over 0.1 eV for 29 (18%), by 1.12 eV at most, and only a higher one for 25. It found one for 1 of the 2 that had none.", "In 14 random cases with no spin in the narrower cells, VASP's r²SCAN+rVV10 gave the saddles' heights over their two ends within 0.008 eV of this program's on average (1.0% of their mean size), and 0.04 eV at worst."], "outcome": "The top is a saddle that was converged on DFT's forces, with a negative curvature along its mode. DFT relaxations from its two sides gave the structures before and after it. Those could stop at 0.05 eV/Å, so either may be a shelf and no true minimum.", "top_above_the_reactants_eV": {"covered": {"rev-vdW-DF2": 0.68, "r²SCAN+rVV10": 0.41, "optB88-vdW": 0.79, "RPBE": 1.0, "range": "0.59 eV, 82% of their mean size (0.38 eV without RPBE)"}, "clean": {"rev-vdW-DF2": 0.36, "r²SCAN+rVV10": 0.28, "optB88-vdW": 0.42, "RPBE": 0.5}}, "top_above_the_free_molecule_eV": {"covered": {"rev-vdW-DF2": -0.99, "r²SCAN+rVV10": -1.51, "optB88-vdW": -0.97, "RPBE": 0.3, "range": "1.81 eV, 192% of their mean size (0.54 eV without RPBE)", "signs": "differ, but only by RPBE's"}, "clean": {"rev-vdW-DF2": -2.49, "r²SCAN+rVV10": -2.95, "optB88-vdW": -2.36, "RPBE": -1.63}}, "top_above_the_products_eV": {"covered": {"rev-vdW-DF2": 1.07, "r²SCAN+rVV10": 1.05, "optB88-vdW": 1.04, "RPBE": 1.07, "range": "0.03 eV, 3% of their mean size (0.03 eV without RPBE)"}, "clean": {"rev-vdW-DF2": 0.71, "r²SCAN+rVV10": 0.71, "optB88-vdW": 0.68, "RPBE": 0.83}}, "reaction_energy_eV": {"covered": {"rev-vdW-DF2": -0.39, "r²SCAN+rVV10": -0.64, "optB88-vdW": -0.25, "RPBE": -0.08, "range": "0.56 eV, 165% of their mean size (0.39 eV without RPBE)", "signs": "agree"}, "clean": {"rev-vdW-DF2": -0.35, "r²SCAN+rVV10": -0.43, "optB88-vdW": -0.26, "RPBE": -0.32}}, "rise_of_the_top_from_the_clean_face_eV": {"rev-vdW-DF2": 1.5, "r²SCAN+rVV10": 1.43, "optB88-vdW": 1.38, "RPBE": 1.93, "range": "0.55 eV, 35% of their mean size (0.12 eV without RPBE)", "signs": "agree"}, "rates": {"about": "By transition-state theory, at kT/h over the highest in free energy of the top and the two sides, with no tunnelling, diffusion or count of equivalent paths. Where two fragments meet, a constant is per site, and is to be multiplied by both coverages. The adsorbate's atoms vibrate harmonically on a rigid slab, with imaginary modes and those under 50 cm⁻¹ raised to that, which understates the entropy of what is loosely bound. They leave out the layer's own vibrations and the entropy of its arrangements.", "°C": [200, 300, 400], "forward": {"rev-vdW-DF2_zero_point_change_to_the_top_eV": 0.0, "rev-vdW-DF2_prefactor_over_the_top_at_300_°C_per_s": "9.5e+11", "log10_rate_constant_per_s": {"rev-vdW-DF2": [4.8, 6.0, 6.9], "r²SCAN+rVV10": [7.6, 8.4, 8.9], "optB88-vdW": [3.6, 5.1, 6.1], "RPBE": [1.4, 3.3, 4.6], "range": [6.2, 5.1, 4.3], "range_without_RPBE": [4.0, 3.3, 2.8]}}, "backward": {"rev-vdW-DF2_zero_point_change_to_the_top_eV": -0.07, "rev-vdW-DF2_prefactor_over_the_top_at_300_°C_per_s": "9.4e+12", "log10_rate_constant_per_s": {"rev-vdW-DF2": [2.3, 4.2, 5.6], "r²SCAN+rVV10": [2.5, 4.4, 5.7], "optB88-vdW": [2.6, 4.5, 5.8], "RPBE": [2.2, 4.1, 5.5], "range": [0.4, 0.4, 0.3], "range_without_RPBE": [0.3, 0.3, 0.2]}}, "from_the_gas": {"about": "Of an ideal gas that is trapped at every collision, and then either leaves or takes this step, on 15 sites a nm². It assumes a free way to where the path begins, which may be a ready hole in the layer, so the real chance may be orders of magnitude lower.", "collisions_per_site_and_s_at_10_Pa": [11000.0, 9600.0, 8900.0], "log10_chance_per_collision_if_the_way_in_is_free": {"rev-vdW-DF2": [0.0, 0.0, -0.2], "r²SCAN+rVV10": [0.0, 0.0, 0.0], "optB88-vdW": [0.0, 0.0, -0.2], "RPBE": [-10.7, -9.9, -9.3], "range": [10.7, 9.9, 9.3], "range_without_RPBE": [0.0, 0.0, 0.2]}}}, "in_rev-vdW-DF2": {"apart": {"AlH(CH3)2*": "H to 1 Ir; Al to a spectator's Cl", "AlH(CH3)*": "Al to 1 Ir; H to 1 Ir; Al to a spectator's Cl (×2)", "CH3*": "C to 1 Ir"}, "along_the_path": {"before": {"eV_against_the_top_on_the_structures_mesh": -0.77, "parting_Al1–C6_Å": 1.96, "bonded": "Al to 1 Ir; H to 1 Ir; Al to a spectator's Cl"}, "top": {"eV_against_the_top_on_the_structures_mesh": 0.0, "parting_Al1–C6_Å": 2.98, "bonded": "Al to 1 Al and 1 Ir; C to 1 Al; H to 1 Ir; Al to a spectator's Cl"}, "after": {"eV_against_the_top_on_the_structures_mesh": 0.0, "parting_Al1–C6_Å": 3.21, "bonded": "Al to 1 Al and 1 Ir; C to 1 Al; H to 1 Ir; Al to a spectator's Cl"}}, "at_the_top": {"bonds_to_the_slab_Å": {"Al1–Ir(s)": [2.47], "Al1–Al(s)": [3.08], "C6–Al(s)": [1.99], "H10–Ir(s)": [1.62]}, "own_bonds_Å": {"Al1–C2": 1.95}, "bader_charge_e": 0.62, "bader_charges_e": {"Al1": 2.17, "C2": -0.71, "C6": -0.73}, "work_function_eV": {"the_layer_alone": 5.58, "with_it": 5.19}, "wavenumbers_cm-1": "51 118 148 165 189 210 222 263 272 337 472 561 590 642 648 675 687 1181 1183 1388 1398 1402 1410 2056 2916 2940 2977 3006 3018 3027", "to_the_nearest_spectators_Å": ["Al1–Cl(l) 2.21", "H10–Cl(l) 2.56", "H9–Cl(l) 2.79"], "structure_Å": "Al1 0.00 0.00 2.14; C2 0.15 -0.80 3.91; H3 1.21 -0.95 4.16; H4 -0.36 -1.78 3.97; H5 -0.29 -0.13 4.66; C6 -2.80 0.47 3.03; H7 -2.54 -0.44 3.59; H8 -2.11 1.28 3.33; H9 -3.80 0.79 3.39; H10 -1.21 -1.38 1.16; Al(s) 1.83 -0.52 -0.28; Ir(s) -0.81 -0.50 -0.14; Al(s) -3.00 0.15 1.07; Cl(l) 0.85 2.04 2.26; Cl(l) -1.86 -3.73 1.96; Cl(l) -5.05 2.74 1.83"}}, "notes": ["AlH(CH3)2* is bound differently on the clean face (Al to 2 Al and 2 Ir; H to 1 Ir), so the two faces' values are of unlike states."], "doubts": ["The barrier to getting through the layer from the gas has no estimate here, and may be what limits this step.", "Some of these results are doubtful; see the notes after them."], "notes_on_the_results": {"doubts": ["In rev-vdW-DF2 2 of 5 starts of AlH(CH3)2* didn't stay as they were. The lowest of those became Al(CH3)2* + H*, 0.32 eV below the given state, which may be short-lived.", "On PET-MAD 11 of 56 starts of AlH(CH3)2* broke up, so it may split where it reaches the slab, as most of those starts put it in a ready hole in the layer. Its state is only the lowest that stayed whole.", "AlH(CH3)2* on the clean face is 0.72 eV higher in rev-vdW-DF2 in the lowest pose found with no bond past the usual limit.", "On PET-MAD 61 of 112 starts of AlH(CH3)2* on the clean face broke up, so it may split as it lands. Its state is only the lowest that stayed whole.", "AlH(CH3)* on the clean face is 0.80 eV higher in rev-vdW-DF2 in the lowest pose found with no bond past the usual limit.", "On a rigid slab the saddle has no imaginary mode, so its lowest one is left out of the rates.", "The top, with the layer, moves an atom of the slab by about 1.51 Å, so it doesn't simply lie on the face as that was cut.", "In rev-vdW-DF2 the minimum just after the top is shallow, and lies about 1.06 eV above the products' own states. The way on from there wasn't followed, so the barrier may be too low."]}, "run_times": ["a search for a fragment's layers with the learned potential PET-MAD (80 atoms): 2,032 s on 16 vCPUs (AMD EPYC).", "anneals by molecular dynamics, and relaxations with a learned potential, and not DFT (72 atoms): 93 s on one shared H100.", "relaxations with a learned potential, and not DFT (72 atoms): 2 s on one shared H100.", "rev-vdW-DF2 relaxation of a slab in our DFT code, 4 runs (72 atoms): 51 to 251 s each on 16 vCPUs (AMD EPYC, Intel Xeon).", "rev-vdW-DF2 single point on a slab in our DFT code, with a search for lower electronic states, 4 runs (72 to 82 atoms): 19 to 610 s each on 16 vCPUs (AMD EPYC, Intel Xeon).", "a search for a fragment's poses with the learned potential PET-MAD (74 atoms): 542 s on 16 vCPUs (AMD EPYC).", "a search for a step's saddles with the learned potential PET-MAD, 3 runs (74 to 82 atoms): 611 to 1,223 s each on 16 vCPUs (AMD EPYC, Intel Xeon).", "a search for a fragment's poses among spectators with the learned potential PET-MAD (82 atoms): 529 s on 16 vCPUs (AMD EPYC).", "rev-vdW-DF2 search for a saddle and its ends in our DFT code, with the learned potential PET-MAD choosing the steps, 3 runs (82 atoms): 469 to 1,138 s each on 16 vCPUs (Intel Xeon).", "r²SCAN+rVV10 single point on a slab in our DFT code, with a search for lower electronic states, 2 runs (72 to 82 atoms): 133 to 144 s each on 16 vCPUs (AMD EPYC, Intel Xeon).", "optB88-vdW single point on a slab in our DFT code, with a search for lower electronic states, 2 runs (72 to 82 atoms): 35 to 43 s each on 16 vCPUs (AMD EPYC).", "RPBE single point on a slab in our DFT code, with a search for lower electronic states, 2 runs (72 to 82 atoms): 35 to 81 s each on 16 vCPUs (AMD EPYC, Intel Xeon).", "rev-vdW-DF2 force constants of an adsorbate by finite differences in our DFT code, 2 runs (82 atoms): 894 to 1,421 s each on 16 vCPUs (Intel Xeon)."]}